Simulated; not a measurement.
{"formula": "NbVO5", "space_group": "P4/nmm", "property": "Seebeck coefficient against doping and temperature", "of": {"carriers": "holes"}, "method": {"name": "Boltzmann equation at a constant relaxation time, on r²SCAN's bands with spin–orbit coupling", "program": "The DFT code and BoltzTraP2 26.3.1", "known_error": "In our only tests with gaps over 1 eV in r²SCAN, on three oxides and TiCoSb, whose gaps reach 2.2 eV, it fell short of all 14 measured coefficients, typically by a third."}, "notes": ["BoltzTraP2 interpolated the bands from 144 k-points that symmetry leaves distinct, and misses further points near the edges by about 1 meV.", "Each mass is that of one parabolic band with as many holes and the same conductivity or Seebeck coefficient.", "The values without an axis are for grains of all orientations side by side.", "While one sign of carrier conducts, the coefficient depends on how the relaxation time changes with energy, and not on its length. The second set of values has scattering in proportion to the density of states, which in doped crystals missed measurements by more, nearly always falling short, and sometimes had the wrong sign.", "Doping only moves the Fermi level in the static crystal's bands, which is crude at 10²¹ per cm³. Phonon drag and polarons are left out, and whether the crystal can be so doped or so heated isn't calculated.", "The remaining notes are on the crystal's structure and ground state.", "In our tests on thirteen oxides of pentavalent V, the gap in r²SCAN was from 13% narrower than the measured one to 30% wider, and more often wider."], "caution": "Some of these results are doubtful; see the notes after them.", "structure": {"origin_choice": 2, "cell": {"a": 6.763, "c": 4.1}, "sites": [["Nb", "2c", 0.25, 0.25, 0.3038], ["V", "2a", 0.75, 0.25, 0], ["O", "2c", 0.25, 0.25, 0.7348], ["O", "8i", 0.25, 0.5416, 0.2336]], "relaxed_in": "r²SCAN", "starting_structure": "a calculated one from the Materials Project"}, "values": {"net_doping_per_cm3": [1e+18, 1e+19, 1e+20, 1e+21], "seebeck_coefficient_microvolt_per_K": {"300 K": [728, 530, 337, 158], "600 K": [813, 614, 416, 222], "900 K": [851, 653, 454, 257]}, "seebeck_coefficient_with_scattering_by_density_of_states_microvolt_per_K": {"300 K": [594, 397, 214, 105], "600 K": [745, 547, 353, 181], "900 K": [812, 614, 417, 228]}, "seebeck_coefficient_by_axis_microvolt_per_K": {"a": {"300 K": [715, 518, 325, 152], "600 K": [810, 612, 414, 222], "900 K": [853, 654, 456, 260]}, "c": {"300 K": [750, 552, 356, 168], "600 K": [816, 618, 420, 222], "900 K": [848, 650, 451, 253]}}, "conductivity_over_relaxation_time_1e18_per_ohm_m_s": {"300 K": [0.013, 0.13, 1.3, 13], "600 K": [0.012, 0.12, 1.2, 11], "900 K": [0.011, 0.11, 1.1, 10]}, "conductivity_over_relaxation_time_by_axis_1e18_per_ohm_m_s": {"a": {"300 K": [0.013, 0.13, 1.3, 12], "600 K": [0.011, 0.11, 1.1, 10], "900 K": [0.0098, 0.098, 0.98, 9.6]}, "c": {"300 K": [0.014, 0.14, 1.4, 15], "600 K": [0.014, 0.14, 1.4, 14], "900 K": [0.013, 0.13, 1.3, 12]}}, "fermi_level_below_the_valence_band_top_eV": {"300 K": [-0.13, -0.07, -0.01, 0.06], "600 K": [-0.35, -0.23, -0.11, 0.03], "900 K": [-0.58, -0.4, -0.22, -0.03]}, "conductivity_mass_in_electron_masses": {"300 K": [2.1, 2.1, 2.1, 2.2], "600 K": [2.4, 2.4, 2.4, 2.5], "900 K": [2.6, 2.6, 2.6, 2.7]}, "seebeck_mass_in_electron_masses": {"300 K": [6.1, 6.2, 6.3, 6.6], "600 K": [5.9, 5.9, 5.9, 5.8], "900 K": [5.3, 5.3, 5.3, 5.2]}, "highest_power_factor_over_relaxation_time_1e10_W_per_m_K2_s": {"300 K": 32, "600 K": 57, "900 K": 69}, "doping_at_that_power_factor_per_cm3": {"300 K": 1e+21, "600 K": 1e+21, "900 K": 1e+21}, "seebeck_coefficient_at_that_power_factor_microvolt_per_K": {"300 K": 158, "600 K": 222, "900 K": 257}, "gap_of_these_bands_eV": 2.1}, "ground_state": {"method": "r²SCAN", "program": "dft", "energy_above_hull_meV_per_atom": 8, "magnetic_order": "none"}, "notes_on_the_results": {"notes": ["The bands have a gap of 2.10 eV, against a gap of 2.10 eV without spin–orbit coupling.", "Within 0.3 eV of their top, the valence bands have maxima at Γ (one valley), at R (one valley, 0.04 eV lower), at R (2 valleys, 0.04 eV lower), at Z (one valley, 0.07 eV lower) and further off at other points. Valleys with a barrier of under 15 meV between them count as one.", "The highest power factor is sought among the dopings of 10¹⁷ to 10²¹ per cm³ that give the coefficient the carriers' own sign, and leave the Fermi level within 0.5 eV of the gap. At 300, 600 and 900 K it is still rising at one of those limits.", "The remaining notes are on the crystal's structure and ground state.", "The crystal lies 8 meV per atom above another structure of this formula, one from the Materials Project in space group P2_1/c."]}, "run_times": {"this_property": ["r²SCAN+SOC single point with band energies, 3 runs (14 atoms, 48 k-points): from 11 s (bands at 33 k-points) to 20 s (bands at 99 k-points) on 16 vCPUs (AMD EPYC), summing to 42 s.", "BoltzTraP2, band interpolation and Boltzmann transport (14 atoms, 12 bands, 144 irreducible k-points): 5 s on 4 vCPUs (AMD EPYC).", "BoltzTraP2, band interpolation and search for valleys (14 atoms, 12 bands, 144 irreducible k-points): 3 s on 4 vCPUs (AMD EPYC).", "Together these used 12 vCPU-minutes."]}}